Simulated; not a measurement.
{"subject": "Diffusion of one Mn adatom at an A step (with a square microfacet) of Al(111)", "series": ["Adatoms at an A step (with a square microfacet) of Al(111), in which the adatom changes", "Mn adatoms at an A step (with a square microfacet) of metals' close-packed faces, in which the substrate's metal changes"], "substrate": "The cell has Al₈₀ and one adatom, in 11.28 × 11.63 Å at 90°, and is 24.7 Å high. It was cut from the fcc crystal (a = 3.990 Å in r²SCAN+rVV10), with close-packed rows along x, and its lowest 40 atoms are held. The slab is the vicinal (3 2 2) face, whose straight steps have no kinks and lie only four or five rows apart. The clean slab was relaxed in each semilocal method, also from one random shake, which found nothing lower by over 0.02 eV. No other reconstruction was tried, whatever the real face does.", "method": {"r²SCAN+rVV10": "Plane-wave PAW in the DFT code, with a cutoff of 510 eV (the middle of a smooth one), 3 × 3 k-points centred on Γ, Gaussian smearing of 0.15 eV extrapolated to zero, and a dipole correction. Spin is collinear, with a free moment. Each site and saddle is converged to 0.03 eV/Å on DFT's own forces, and each saddle's DFT curvature along its path is negative or nearly zero, unless a doubt says otherwise. Forces had an SCF tolerance of 1e-6 eV an atom, which is looser than the default. Each energy had the default, and the program's search for lower electronic states.", "PBEsol": "Converged in the same way at its own lattice constant (+0.6%), with a cutoff of 420 eV. r²SCAN+rVV10's points didn't give its barriers, so it had a search of its own, from those paths.", "RPBE": "Converged in the same way at its own lattice constant (+1.9%), with a cutoff of 420 eV. r²SCAN+rVV10's points didn't give its barriers, so it had a search of its own, from those paths.", "search": "The learned potential PET-OMat-S v1.0.0, corrected to this case's 45 r²SCAN+rVV10 points, proposed the structures. From 19 unlike places it found 8 sites and traced 5 paths between sites, and 4 exchanges with one surface atom, of which DFT followed the lowest if it came within about 0.6 eV of the hops. Every energy here is DFT's, but which sites a saddle joins, and the stability of each point in other directions, rest on that corrected potential.", "left_out": "The energies have no zero-point or thermal part, and no spin–orbit coupling. The cell is neutral, and the surface has no defects but those named."}, "known_errors": ["Against 5 measured barriers along steps, r²SCAN+rVV10's median error is 35% (0.27 eV), and against 10 measured Ehrlich–Schwoebel barriers it is 0.15 eV (120% of their mean size), with 0.68 eV the worst. PBEsol's are 39% and 136%, and RPBE's 30% and 98%. Always guessing the median measured value would err by 18% and 0.05 eV (44%), so both miss our marks. It was noticed afterwards that one measured descent probably counts from a trap at the step's brink. Counted so, r²SCAN+rVV10's median error falls to 0.10 eV (85%), which still misses. Real steps have kinks, at which descent can be easier. On flat faces, mostly of metals, r²SCAN+rVV10's barriers have a median error of 26% against 87 measurements, which misses our mark of 20%.", "Against 26 measured adsorption energies of metal atoms, nearly all on metals, r²SCAN+rVV10's median error is 26% (0.53 eV; always guessing the measured median gives 15%), and it binds too strongly in 21. That misses our mark of 10%.", "A harder search from other starts, begun on another potential, was made for 7 random cases of this sort (1 slower one had not ended, and may do worse). It changed none of 27 barriers by over 0.03 eV, and 1 more had a value in only one of the searches. Rearranged structures are only met by chance, and it met one over 0.1 eV below the usual search's lowest in none of those cases.", "In 4 random cases at steps, one more layer with a finer k-mesh and more vacuum changed barriers by a mean of 0.02 eV (4% of their mean size) and at most 0.05 eV, and adsorption energies by a mean of 0.01 eV (1% or less of their mean size) and at most 0.01 eV. It changed one case's Ehrlich–Schwoebel barriers by more, from +0.09 to -0.06 eV by a hop, and from -0.07 to -0.16 by exchange. Wider terraces weren't tried. "], "meanings": "An adsorption energy is from the clean slab and the free atom, and is negative where the atom binds. The terrace's hop runs along the step, between the first and second rows behind the edge's own. A barrier for descending counts from the lowest site at the brink, or from the terrace's if the brink has none. An Ehrlich–Schwoebel barrier is the descent's saddle less that of the terrace's hop. In an exchange the adatom takes the place of an atom of the edge, and pushes it out to the step's foot. Exchange on the terrace and along the foot isn't covered, though on some (100) faces it is the terrace's easier move. Here the descents count from the brink in r²SCAN+rVV10 and RPBE, but from the terrace in PBEsol, so those barriers aren't like for like.", "doubts": ["Some of these results are doubtful; see the notes after them."], "energies_eV": {"barrier for hopping on the terrace": {"r²SCAN+rVV10": 0.025, "PBEsol": 0.076, "RPBE": 0.04}, "barrier for hopping along the step's foot": {"r²SCAN+rVV10": 0.399, "PBEsol": 0.511, "RPBE": 0.42}, "barrier for descending by a hop": {"r²SCAN+rVV10": 0.385, "PBEsol": 0.499, "RPBE": 0.446}, "Ehrlich–Schwoebel barrier, by a hop": {"r²SCAN+rVV10": 0.283, "PBEsol": 0.423, "RPBE": 0.275}, "barrier for descending by exchange": {"r²SCAN+rVV10": 0.021, "PBEsol": 0.078, "RPBE": 0.001}, "Ehrlich–Schwoebel barrier, by exchange": {"r²SCAN+rVV10": -0.08, "PBEsol": 0.002, "RPBE": -0.171}, "energy at the step's foot, from the terrace": {"r²SCAN+rVV10": -1.016, "PBEsol": -1.091, "RPBE": -0.898}, "adsorption energy at the step's foot": {"r²SCAN+rVV10": -3.102, "PBEsol": -3.617, "RPBE": -2.735}}, "agreement_between_methods": ["The barrier for hopping along the step's foot spans 0.112 eV among these 3 methods, or 25% of their mean size.", "The adsorption energy at the step's foot spans 0.882 eV among these 3 methods, or 28% of their mean size.", "Of descent by a hop and descent by exchange, descent by exchange is lower in r²SCAN+rVV10, PBEsol and RPBE."], "rates_per_second": {"about": "At 25, 100, 250 and 400 °C, for crossing one copy of that saddle from the site that its barrier counts from, by transition-state theory with no tunnelling or recrossing. Every method takes r²SCAN+rVV10's prefactors, which treat the adatom alone, on a held slab, as a quantum harmonic oscillator. The prefactors haven't been checked against measurements, and an error of 0.1 eV in a barrier changes a rate 49-fold at 25 °C and 5.6-fold at 400 °C.", "hopping on the terrace": {"prefactor": "2.2e12, 2.2e12, 2.2e12, 2.2e12 (from vibrations of 2.6, 2.6 and 4.4 THz at the site, and 3.2 and 4.5 THz across the saddle)", "note": "The barrier is under 3 kT from 25 °C in r²SCAN+rVV10, PBEsol and RPBE. The motion is then no longer by separate hops, and the rate is only a scale.", "r²SCAN+rVV10": "8.2e11, 9.9e11, 1.2e12, 1.4e12", "PBEsol": "1.1e11, 2.0e11, 4.0e11, 5.8e11", "RPBE": "4.6e11, 6.2e11, 8.9e11, 1.1e12", "fastest_over_slowest": "7.3, 4.9, 3.1, 2.4"}, "hopping along the step's foot": {"prefactor": "3.8e12, 3.8e12, 3.8e12, 3.8e12 (from vibrations of 3.7, 4.0 and 4.6 THz at the site, and 3.9 and 4.7 THz across the saddle)", "r²SCAN+rVV10": "6.9e5, 1.5e7, 5.4e8, 3.9e9", "PBEsol": "8.8e3, 4.8e5, 4.5e7, 5.6e8", "RPBE": "3.0e5, 8.1e6, 3.4e8, 2.7e9", "fastest_over_slowest": "78, 33, 12, 6.9"}, "descending by a hop": {"prefactor": "2.6e12, 2.6e12, 2.6e12, 2.6e12 (from vibrations of 2.2, 4.0 and 4.4 THz at the site, and 3.6 and 4.2 THz across the saddle)", "r²SCAN+rVV10": "8.2e5, 1.7e7, 5.1e8, 3.4e9", "PBEsol": "9.7e3, 4.8e5, 4.1e7, 4.8e8", "RPBE": "7.6e4, 2.5e6, 1.3e8, 1.2e9", "fastest_over_slowest": "85, 35, 13, 7.1"}, "descending by exchange": {"prefactor": "2.2e12, 2.2e12, 2.2e12, 2.2e12 (assumed to be that for hopping on the terrace, so these rates may be tenfold off or more)", "note": "The barrier is under 3 kT from 25 °C in r²SCAN+rVV10 and RPBE, and from 100 °C in PBEsol. The motion is then no longer by separate hops, and the rate is only a scale.", "r²SCAN+rVV10": "9.5e11, 1.1e12, 1.4e12, 1.5e12", "PBEsol": "1.0e11, 1.9e11, 3.8e11, 5.6e11", "RPBE": "2.1e12, 2.1e12, 2.1e12, 2.1e12", "fastest_over_slowest": "20, 11, 5.5, 3.8"}}, "sites_and_saddles_in_r²SCAN+rVV10": {"terrace site": {"nearest_neighbours_A": "1 Al at 2.62, 2 Al at 2.63", "distance_beyond_the_edge's_row_A": -3.15, "height_over_the_edge's_row_A": 1.98, "most_displaced_atom_of_the_slab": "Al, by 0.09 Å", "adatom's_Hirshfeld_moment_muB": 4.73, "cell's_moment_muB": 4.68, "change_in_the_work_function_eV": -0.2, "atoms_around_the_adatom_A": "Mn 0.00 0.00 0.00; Al 0.00 1.31 -2.28; Al 1.48 -1.19 -1.82; Al -1.48 -1.19 -1.81; Al 0.00 -3.51 -1.30; Al 2.83 1.24 -2.25; Al -2.84 1.24 -2.25"}, "saddle on the terrace": {"energy_over_the_terrace_site_eV": 0.025, "nearest_neighbours_A": "2 Al at 2.59, 1 Al at 2.76", "distance_beyond_the_edge's_row_A": -3.77, "height_over_the_edge's_row_A": 1.99, "most_displaced_atom_of_the_slab": "Al, by 0.15 Å", "adatom's_Hirshfeld_moment_muB": 4.73, "cell's_moment_muB": 4.66, "change_in_the_work_function_eV": -0.19, "adatom's_rough_share_of_the_motion_along_the_path": 0.75, "atoms_around_the_adatom_A": "Mn 0.00 0.00 0.00; Al -1.12 0.70 -2.22; Al 0.42 -1.89 -1.72; Al 1.75 0.63 -2.04; Al -2.38 -1.72 -1.61; Al 0.37 3.01 -2.61; Al 3.22 -1.78 -1.70"}, "site at the brink": {"energy_over_the_terrace_site_eV": -0.077, "nearest_neighbours_A": "1 Al at 2.54, 1 Al at 2.56, 1 Al at 2.77, 1 Al at 2.94", "distance_beyond_the_edge's_row_A": -0.96, "height_over_the_edge's_row_A": 1.78, "most_displaced_atom_of_the_slab": "Al, by 0.49 Å", "adatom's_Hirshfeld_moment_muB": 4.59, "cell's_moment_muB": 4.57, "change_in_the_work_function_eV": -0.24, "atoms_around_the_adatom_A": "Mn 0.00 0.00 0.00; Al -0.94 -1.70 -1.63; Al 0.80 1.18 -2.13; Al 2.02 -1.22 -1.44; Al -2.01 0.97 -1.91; Al 0.68 -1.02 -3.92; Al -3.65 -1.32 -1.56"}, "saddle of the descent by a hop": {"energy_over_the_terrace_site_eV": 0.308, "nearest_neighbours_A": "2 Al at 2.60", "distance_beyond_the_edge's_row_A": 0.92, "height_over_the_edge's_row_A": 1.82, "most_displaced_atom_of_the_slab": "Al, by 0.17 Å", "adatom's_Hirshfeld_moment_muB": 4.97, "cell's_moment_muB": 4.95, "change_in_the_work_function_eV": -0.38, "adatom's_rough_share_of_the_motion_along_the_path": 0.96, "atoms_around_the_adatom_A": "Mn 0.00 0.00 0.00; Al 1.57 0.54 -1.99; Al -1.57 0.54 -1.99; Al 0.00 2.84 -2.43; Al 1.40 -1.62 -3.76; Al -1.41 -1.62 -3.76"}, "saddle of the descent by exchange": {"energy_over_the_terrace_site_eV": -0.055, "nearest_neighbours_A": "1 Al at 2.53, 1 Al at 2.55, 1 Al at 2.66, 1 Al at 2.79", "distance_beyond_the_edge's_row_A": -0.7, "height_over_the_edge's_row_A": 1.42, "most_displaced_atom_of_the_slab": "Al, by 1.10 Å, with its neighbours 1 Mn at 2.53, 1 Al at 2.57, 1 Al at 2.59, 1 Al at 2.77 Å", "adatom's_Hirshfeld_moment_muB": 4.37, "cell's_moment_muB": 4.33, "change_in_the_work_function_eV": -0.19, "adatom's_rough_share_of_the_motion_along_the_path": 0.37, "atoms_around_the_adatom_A": "Mn 0.00 0.00 0.00; Al -1.25 -1.81 -1.24; Al 0.97 1.54 -1.79; Al 2.22 -0.90 -1.16; Al -1.89 1.25 -1.63; Al 0.81 -0.70 -3.55; Al -3.69 -0.94 -1.19"}, "site at the step's foot": {"energy_over_the_terrace_site_eV": -1.016, "nearest_neighbours_A": "2 Al at 2.63, 2 Al at 2.67, 1 Al at 2.73", "distance_beyond_the_edge's_row_A": 2.27, "height_over_the_edge's_row_A": -0.17, "most_displaced_atom_of_the_slab": "Al, by 0.17 Å", "adatom's_Hirshfeld_moment_muB": 4.29, "cell's_moment_muB": 4.27, "change_in_the_work_function_eV": -0.11, "atoms_around_the_adatom_A": "Mn 0.00 0.00 0.00; Al 1.47 0.11 -2.18; Al -1.47 0.11 -2.18; Al 1.45 2.23 -0.27; Al -1.45 2.23 -0.27; Al 0.00 -2.26 -1.53; Al 0.00 2.51 -2.70; Al 2.82 -2.29 -1.67; Al -2.83 -2.29 -1.67"}, "saddle along the step's foot": {"energy_over_the_terrace_site_eV": -0.617, "nearest_neighbours_A": "1 Al at 2.53, 1 Al at 2.71, 2 Al at 2.76", "distance_beyond_the_edge's_row_A": 2.8, "height_over_the_edge's_row_A": -0.23, "most_displaced_atom_of_the_slab": "Al, by 0.33 Å", "adatom's_Hirshfeld_moment_muB": 4.48, "cell's_moment_muB": 4.5, "change_in_the_work_function_eV": -0.12, "adatom's_rough_share_of_the_motion_along_the_path": 0.76, "atoms_around_the_adatom_A": "Mn 0.00 0.00 0.00; Al -0.01 0.71 -2.43; Al -0.01 2.69 -0.36; Al 1.40 -1.75 -1.61; Al -1.41 -1.75 -1.61; Al 2.80 0.63 -2.08; Al -2.82 0.63 -2.08; Al 2.83 2.75 -0.32; Al -2.85 2.75 -0.32"}}, "clean_surface": {"work_function_eV": {"r²SCAN+rVV10": 4.23, "PBEsol": 4.17, "RPBE": 4.04}}, "free_atom": {"moment_muB": {"r²SCAN+rVV10": 5.0, "PBEsol": 5.0, "RPBE": 5.0}}, "notes_on_the_results": {"doubts": ["The search met a structure in which the atom has gone beneath the surface, or displaced or reacted with its atoms, and which is 0.47 eV lower in PBEsol. So any barriers are those of a metastable adatom, and the barrier to that structure, which wasn't calculated, may be lower."]}, "run_times": ["r²SCAN+rVV10 relaxation of a bulk metal in the DFT code (1 atoms): 7 s on 8 vCPUs (AMD EPYC).", "r²SCAN+rVV10 relaxation of a clean slab (80 atoms): 116 s on 16 vCPUs (AMD EPYC).", "search for sites and paths on the learned potential PET-OMat-S v1.0.0 (81 atoms): 249 s on 8 vCPUs (AMD EPYC).", "r²SCAN+rVV10 single points that steer the search in the DFT code, 9 runs (81 atoms): 83 to 253 s each on 16 vCPUs (AMD EPYC, Intel Xeon).", "search for sites and paths on the learned potential PET-OMat-S v1.0.0, corrected to the DFT points so far, 13 runs (81 atoms): 133 to 1,153 s each on 8 vCPUs (AMD EPYC, Intel Xeon).", "r²SCAN+rVV10 points that settle a minimum, and its search for lower states, in the DFT code, 6 runs (81 atoms): 173 to 1,269 s each on 16 vCPUs (AMD EPYC, Intel Xeon).", "r²SCAN+rVV10 points that settle a saddle, and its search for lower states, in the DFT code, 5 runs (81 atoms): 350 to 1,194 s each on 16 vCPUs (AMD EPYC, Intel Xeon).", "r²SCAN+rVV10 single point of a clean slab, with the search for lower states, in the DFT code (80 atoms): 207 s on 16 vCPUs (AMD EPYC).", "r²SCAN+rVV10 states of a free atom in the DFT code (1 atoms): 39 s on 8 vCPUs (AMD EPYC).", "r²SCAN+rVV10 single points for the adatom's vibrations in the DFT code, 6 runs (81 atoms): 289 to 1,198 s each on 16 vCPUs (AMD EPYC, AMD EPYC 9755, Intel Xeon).", "PBEsol relaxation of a bulk metal in the DFT code (1 atoms): 5 s on 8 vCPUs (AMD EPYC).", "PBEsol relaxation of a clean slab, 2 runs (80 atoms): 12 to 68 s each on 16 vCPUs (AMD EPYC).", "PBEsol single point of a clean slab, with the search for lower states, in the DFT code (80 atoms): 74 s on 16 vCPUs (AMD EPYC).", "PBEsol states of a free atom in the DFT code (1 atoms): 10 s on 8 vCPUs (AMD EPYC).", "PBEsol points that settle a saddle, and its search for lower states, in the DFT code, 6 runs (81 atoms): 142 to 223 s each on 16 vCPUs (AMD EPYC, Intel Xeon).", "PBEsol points that settle a minimum, and its search for lower states, in the DFT code, 5 runs (81 atoms): 90 to 341 s each on 16 vCPUs (AMD EPYC, Intel Xeon).", "PBEsol single points that steer the search in the DFT code, 3 runs (81 atoms): 42 to 72 s each on 16 vCPUs (AMD EPYC 9755).", "RPBE relaxation of a bulk metal in the DFT code (1 atoms): 6 s on 8 vCPUs (AMD EPYC).", "RPBE relaxation of a clean slab, 2 runs (80 atoms): 13 to 66 s each on 16 vCPUs (AMD EPYC).", "RPBE single point of a clean slab, with the search for lower states, in the DFT code (80 atoms): 107 s on 16 vCPUs (AMD EPYC).", "RPBE states of a free atom in the DFT code (1 atoms): 13 s on 8 vCPUs (AMD EPYC).", "RPBE points that settle a saddle, and its search for lower states, in the DFT code, 6 runs (81 atoms): 133 to 321 s each on 16 vCPUs (AMD EPYC, Intel Xeon).", "RPBE points that settle a minimum, and its search for lower states, in the DFT code, 7 runs (81 atoms): 96 to 528 s each on 16 vCPUs (AMD EPYC, Intel Xeon).", "RPBE single points that steer the search in the DFT code, 3 runs (81 atoms): 45 to 74 s each on 16 vCPUs (AMD EPYC 9755, Intel Xeon 6975P-C)."]}